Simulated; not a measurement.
{"material": "amorphous SiO₂/largely crystalline HfO₂ with an oxide layer of 50% Gd and 50% P", "family": "dipole layers between amorphous silica and largely crystalline hafnia", "design": {"dopant": "P", "codopant": "Gd", "share": 50}, "added_cations_1e14_per_cm2": {"Gd": 3.63, "P": 3.63}, "method": "Learned potentials made this structure. NEP89 quenched the two films, and PET-MAD relaxed them, and then, with every mass set to 25 u, melted the middle of the stack at 5000 K, held it at 3200 K for 4.5 ps, cooled it to 1400 K in 9 ps and then to 100 K, and relaxed it. r²SCAN in VASP at 420 eV (PAW, Γ point, dipole correction) then relaxed it for up to 12 steps, towards 0.12 eV/Å. Atoms tagged 0 stayed where the potentials put them, and those tagged 2 moved as one body. A threshold shift is the vacuum step of a blank, which is the same stack with a layer of HfO₂, less this stack's. The learned potential is poor for open 4f shells, so it melted Y in place of Gd, and only the DFT relaxation tells the two apart. There Gd is trivalent, with its 4f electrons held in the core, so their levels are left out of the gap. In trials with P alone, no chain of bonds joined the silica to the hafnia in 3 of 16 cells. The shift of such a cell is that of two separate faces with the oxide between them, and not of a bonded gate stack. Our DFT code has no PAW file of Eu, Gd or Yb with 4f in the core, so VASP calculated these cells. The undoped ones are our DFT code's.", "check_against_measurements": "This method missed its check: for six elements, differences between mean shifts were 0.32 V off, where 0.25 was allowed and predicting no change gives 0.44. That supports a large change's direction, and not its size. The other quantities are unchecked. Measured with Gd alone, in other stacks: about −0.35 V from a cap of unknown dose, though +0.11 V without the gate's silicon overlayer (Caraveo-Frescas et al., Applied Physics Letters, 2012). No measured shift was compared for P.", "limits": "There is no silicon channel, gate metal or fixed charge, and the layer was put at the interface by hand. The potentials have no explicit long-range electrostatics. PET-MAD's energies favour large dipoles more than r²SCAN's do, so it probably exaggerates differences between layers. The slab's free faces can set its gap. The melt's height is fixed by an assumed volume for each oxide, which the added thickness mostly repeats.", "note": "This is one small glass. Its step scatters from glass to glass by 0.6 to 1.2 V, depending on the layer, so only the mean of many is a prediction. A state's shares are of its weight inside VASP's PAW spheres, and another division would give other shares.", "zero_of_the_shifts": "The blank only adds HfO₂ to HfO₂, which should shift nothing, yet its vacuum step lies 0.26 ± 0.05 V from that of the stack with no layer, for an unknown cause. So the zero of these shifts is unsure by about that much, and those from the blank were mostly more negative than the measured ones.", "threshold_shift_of_all_cells_V": {"mean": -0.364, "standard_error": 0.089, "cells": 127, "mean_from_the_stack_with_no_layer": -0.092}, "r2SCAN": {"vacuum_step_hafnia_less_silica_eV": -2.809, "slab_gap_eV": 3.564, "highest_filled_state_shares": {"Si": 0.0, "O": 1.0, "Hf": 0.0, "Gd": 0.0, "P": 0.0}, "lowest_empty_state_shares": {"Si": 0.0, "O": 0.21, "Hf": 0.79, "Gd": 0.0, "P": 0.0}, "threshold_shift_V": 1.266, "largest_force_left_eV_per_angstrom": 0.248, "dopants": {"Gd": {"effective_coordination_number": 4.63, "oxygen_bond_angstrom": 2.264, "share_of_its_oxygens_on_Si": 0.12, "share_of_its_oxygens_on_Hf": 0.53}, "P": {"effective_coordination_number": 3.96, "oxygen_bond_angstrom": 1.545, "share_of_its_oxygens_on_Si": 0.06, "share_of_its_oxygens_on_Hf": 0.56}}, "Si_O_Si_bridges": 46, "oxygens_on_one_Si": 4, "O_O_bonds": 0}, "structure_from_the_learned_potentials": {"cell_angstrom": [10.5, 10.5, 30.0], "elements": "Si O Si Si Si O O O O Si O O Si O O O O O Si O O Si O O Si Si O Si O Si O O O O Si O O Si O Si O O O Si Si O Si Si Si O Si O O O Si O O O O O O O O Si O O O O O Si O O Hf O Hf O O O O O O Hf O O O Hf Hf O Hf O O Hf Hf Hf O O Hf O Hf O O Hf Hf Hf O Hf O O O Hf O O Hf Hf Hf O O O O O O Hf O O Hf O O O O O O O O O O Hf O O Hf Hf O O O O Gd P O O O O O O Gd O P O Gd O Gd O P P O O O O O O", "tags": "000010011100010000011100110110011101101110000110110000111001101111001000221212122212212122222111211121122122221122122121122111222221111112111111111111111111111111111111", "positions_angstrom": [[8.664, 9.329, 6.355], [10.185, 8.838, 6.294], [7.684, 6.596, 6.208], [7.259, 2.282, 8.634], [7.884, 8.65, 11.762], [2.057, 10.131, 6.276], [5.978, 1.662, 7.84], [2.69, 5.307, 11.192], [3.777, 7.578, 11.954], [2.733, 2.338, 9.268], [9.453, 3.037, 5.361], [3.985, 9.291, 7.751], [4.941, 5.082, 6.381], [10.32, 10.386, 9.7], [10.035, 4.465, 7.61], [1.264, 8.725, 8.339], [8.048, 9.364, 7.875], [1.68, 3.224, 8.407], [7.469, 8.053, 8.674], [3.903, 9.998, 12.893], [3.551, 7.272, 9.466], [0.513, 10.135, 13.992], [6.226, 5.941, 5.865], [8.746, 0.332, 5.744], [5.213, 4.373, 9.338], [3.807, 6.399, 10.826], [8.416, 2.32, 7.518], [9.162, 0.67, 10.552], [4.088, 3.205, 9.528], [5.539, 1.998, 6.294], [4.389, 0.881, 6.024], [0.549, 6.128, 12.478], [0.224, 7.939, 10.645], [7.903, 1.338, 9.779], [3.386, 0.126, 7.065], [2.09, 1.873, 10.701], [0.438, 4.875, 10.07], [2.026, 5.938, 6.228], [8.539, 10.138, 11.618], [3.602, 9.196, 11.552], [6.695, 3.673, 9.272], [6.88, 1.986, 5.371], [7.811, 8.13, 5.606], [4.512, 8.522, 9.052], [0.859, 4.606, 8.524], [9.966, 1.857, 11.302], [0.968, 2.009, 11.892], [1.22, 8.806, 6.718], [1.156, 4.963, 11.539], [5.126, 5.461, 10.556], [9.922, 4.499, 5.981], [8.8, 5.603, 5.586], [1.813, 5.718, 7.829], [5.887, 7.891, 8.533], [10.496, 7.622, 12.225], [1.077, 3.566, 12.37], [6.577, 8.719, 12.657], [4.932, 5.23, 7.984], [3.539, 5.602, 5.762], [2.19, 9.542, 10.777], [1.087, 0.921, 13.131], [0.9, 5.006, 5.465], [4.703, 9.465, 10.355], [0.906, 9.171, 9.845], [7.789, 8.081, 10.238], [0.711, 8.763, 13.145], [4.967, 3.49, 6.07], [1.839, 7.519, 5.975], [1.011, 9.914, 15.51], [8.409, 1.913, 5.947], [7.998, 6.759, 7.822], [3.024, 1.074, 8.309], [6.2, 5.313, 23.113], [7.311, 3.563, 22.823], [1.929, 10.437, 20.488], [10.033, 0.061, 22.625], [7.058, 0.211, 19.147], [7.642, 1.814, 24.637], [5.284, 4.132, 16.746], [4.833, 1.811, 24.589], [10.032, 3.556, 22.621], [3.535, 0.06, 24.212], [0.731, 7.083, 18.585], [2.063, 0.06, 22.82], [7.313, 0.065, 22.823], [0.37, 9.168, 17.316], [0.948, 1.81, 23.102], [0.557, 5.256, 20.741], [0.95, 8.81, 23.105], [2.391, 8.812, 24.635], [2.39, 1.813, 24.628], [8.787, 3.561, 24.21], [0.95, 5.309, 23.103], [2.062, 5.533, 18.857], [6.287, 8.974, 20.925], [3.124, 6.297, 20.289], [6.2, 8.815, 23.111], [9.365, 10.355, 14.239], [10.278, 7.256, 20.341], [5.921, 5.667, 21.07], [4.784, 0.063, 22.629], [4.735, 7.315, 20.479], [4.491, 3.162, 20.51], [8.787, 0.063, 24.212], [7.644, 5.312, 24.639], [7.301, 2.291, 19.383], [10.085, 1.812, 24.581], [4.834, 5.312, 24.588], [2.062, 7.06, 22.821], [6.197, 1.814, 23.112], [4.642, 8.202, 15.99], [9.578, 9.124, 19.324], [3.536, 7.06, 24.213], [3.533, 3.56, 24.212], [8.343, 10.072, 20.469], [10.03, 7.06, 22.621], [4.834, 8.81, 24.585], [0.91, 8.791, 21.066], [2.39, 5.31, 24.634], [7.217, 0.384, 15.36], [4.878, 1.662, 18.508], [8.79, 7.061, 24.213], [7.644, 8.817, 24.638], [8.929, 1.501, 20.372], [10.328, 3.32, 20.392], [8.523, 3.949, 19.797], [4.782, 7.061, 22.628], [10.085, 5.309, 24.578], [4.782, 3.561, 22.63], [2.062, 3.562, 22.816], [10.086, 8.806, 24.581], [5.998, 1.736, 20.994], [8.376, 6.925, 20.331], [3.593, 9.153, 20.499], [0.977, 1.762, 20.994], [7.235, 5.574, 19.506], [1.371, 0.192, 18.587], [7.312, 7.064, 22.828], [5.076, 0.007, 19.975], [5.077, 6.254, 16.714], [4.174, 0.089, 16.16], [5.982, 3.849, 19.426], [5.706, 6.681, 18.67], [9.194, 5.453, 15.511], [9.362, 3.697, 16.831], [8.535, 6.519, 16.394], [7.074, 6.837, 16.023], [2.962, 3.725, 19.403], [7.636, 2.564, 17.475], [3.467, 1.296, 20.444], [4.779, 9.348, 18.236], [8.921, 7.664, 12.536], [5.836, 1.774, 16.515], [8.408, 5.69, 17.752], [3.946, 9.264, 16.943], [2.528, 8.829, 17.226], [2.544, 2.084, 18.039], [9.297, 10.484, 16.802], [5.463, 9.503, 14.19], [2.921, 3.336, 16.281], [8.772, 0.588, 15.485], [4.197, 3.881, 15.586], [4.822, 2.751, 14.777], [0.528, 3.516, 18.425], [4.125, 5.287, 14.998], [9.189, 2.054, 15.384], [3.287, 6.066, 17.492], [9.434, 7.749, 16.575]]}, "structure_after_r2SCAN": {"cell_angstrom": [10.5, 10.5, 30.0], "elements": "Si O Si Si Si O O O O Si O O Si O O O O O Si O O Si O O Si Si O Si O Si O O O O Si O O Si O Si O O O Si Si O Si Si Si O Si O O O Si O O O O O O O O Si O O O O O Si O O Hf O Hf O O O O O O Hf O O O Hf Hf O Hf O O Hf Hf Hf O O Hf O Hf O O Hf Hf Hf O Hf O O O Hf O O Hf Hf Hf O O O O O O Hf O O Hf O O O O O O O O O O Hf O O Hf Hf O O O O Gd P O O O O O O Gd O P O Gd O Gd O P P O O O O O O", "tags": "000010011100010000011100110110011101101110000110110000111001101111001000221212122212212122222111211121122122221122122121122111222221111112111111111111111111111111111111", "positions_angstrom": [[8.664, 9.329, 6.355], [10.185, 8.838, 6.294], [7.684, 6.596, 6.208], [7.259, 2.282, 8.634], [7.919, 8.648, 11.696], [2.057, 10.131, 6.276], [5.978, 1.662, 7.84], [2.689, 5.357, 11.21], [3.794, 7.634, 11.95], [2.759, 2.357, 9.243], [9.453, 3.037, 5.361], [3.985, 9.291, 7.751], [4.941, 5.082, 6.381], [10.354, 10.415, 9.69], [10.035, 4.465, 7.61], [1.264, 8.725, 8.339], [8.048, 9.364, 7.875], [1.68, 3.224, 8.407], [7.469, 8.053, 8.674], [4.024, 10.099, 12.853], [3.546, 7.283, 9.474], [0.498, 10.29, 13.862], [6.226, 5.941, 5.865], [8.746, 0.332, 5.744], [5.225, 4.391, 9.343], [3.82, 6.432, 10.843], [8.416, 2.32, 7.518], [9.183, 0.693, 10.524], [4.104, 3.219, 9.524], [5.539, 1.998, 6.294], [4.389, 0.881, 6.024], [0.558, 6.18, 12.504], [0.245, 7.969, 10.652], [7.901, 1.336, 9.778], [3.386, 0.126, 7.065], [2.109, 1.928, 10.674], [0.441, 4.905, 10.069], [2.026, 5.938, 6.228], [8.571, 10.138, 11.582], [3.644, 9.25, 11.55], [6.7, 3.675, 9.279], [6.88, 1.986, 5.371], [7.811, 8.13, 5.606], [4.512, 8.522, 9.052], [0.859, 4.606, 8.524], [9.968, 1.896, 11.274], [0.982, 2.092, 11.828], [1.22, 8.806, 6.718], [1.153, 5.024, 11.534], [5.129, 5.48, 10.566], [9.922, 4.499, 5.981], [8.8, 5.603, 5.586], [1.813, 5.718, 7.829], [5.887, 7.891, 8.533], [10.493, 7.666, 12.225], [1.057, 3.628, 12.36], [6.555, 8.713, 12.498], [4.932, 5.23, 7.984], [3.539, 5.602, 5.762], [2.211, 9.573, 10.791], [1.174, 1.006, 13.036], [0.9, 5.006, 5.465], [4.717, 9.497, 10.327], [0.936, 9.194, 9.842], [7.859, 8.035, 10.209], [0.644, 8.861, 13.127], [4.967, 3.49, 6.07], [1.839, 7.519, 5.975], [1.012, 10.135, 15.375], [8.409, 1.913, 5.947], [7.998, 6.759, 7.822], [3.024, 1.074, 8.309], [6.126, 6.086, 22.681], [7.238, 4.336, 22.391], [1.881, 11.188, 20.109], [9.959, 0.834, 22.193], [7.019, 0.964, 18.806], [7.569, 2.587, 24.205], [5.214, 4.784, 16.328], [4.76, 2.584, 24.157], [9.958, 4.329, 22.189], [3.462, 0.834, 23.78], [0.575, 7.785, 18.211], [1.99, 0.833, 22.388], [7.24, 0.838, 22.391], [0.293, 9.727, 17.163], [0.875, 2.583, 22.67], [0.5, 5.99, 20.356], [0.876, 9.584, 22.673], [2.318, 9.585, 24.202], [2.317, 2.586, 24.196], [8.714, 4.334, 23.778], [0.876, 6.082, 22.671], [1.924, 6.212, 18.485], [6.26, 9.737, 20.561], [3.036, 7.075, 19.827], [6.127, 9.588, 22.679], [9.389, 10.703, 14.087], [10.176, 7.983, 20.0], [5.828, 6.429, 20.647], [4.71, 0.836, 22.197], [4.636, 8.077, 20.023], [4.436, 3.901, 20.064], [8.714, 0.836, 23.78], [7.571, 6.085, 24.207], [7.227, 3.029, 18.923], [10.012, 2.585, 24.149], [4.761, 6.085, 24.156], [1.988, 7.834, 22.389], [6.124, 2.587, 22.68], [4.46, 8.863, 15.836], [9.445, 9.807, 19.091], [3.463, 7.833, 23.781], [3.46, 4.334, 23.78], [8.263, 10.88, 20.167], [9.957, 7.833, 22.189], [4.76, 9.583, 24.152], [0.878, 9.537, 20.655], [2.317, 6.084, 24.202], [7.261, 0.912, 15.088], [4.93, 2.418, 18.184], [8.716, 7.834, 23.781], [7.57, 9.59, 24.206], [8.856, 2.299, 19.993], [10.219, 4.052, 19.969], [8.452, 4.688, 19.302], [4.709, 7.834, 22.196], [10.012, 6.082, 24.146], [4.709, 4.334, 22.197], [1.989, 4.336, 22.384], [10.012, 9.579, 24.149], [5.956, 2.514, 20.606], [8.323, 7.537, 19.918], [3.547, 9.928, 20.179], [0.914, 2.535, 20.586], [7.125, 6.282, 19.071], [1.224, 0.921, 18.255], [7.238, 7.837, 22.396], [5.044, 0.766, 19.666], [4.892, 6.876, 16.347], [3.94, 0.784, 16.098], [5.929, 4.584, 19.009], [5.552, 7.349, 18.244], [8.992, 6.198, 15.057], [9.283, 4.382, 16.295], [8.303, 7.247, 15.938], [6.865, 7.658, 15.495], [2.928, 4.463, 18.958], [7.576, 3.24, 17.011], [3.406, 2.051, 20.004], [4.836, 10.004, 18.015], [8.919, 7.691, 12.539], [5.755, 2.368, 16.07], [8.054, 6.347, 17.224], [3.845, 9.924, 16.824], [2.503, 9.457, 17.308], [2.501, 2.739, 17.612], [9.328, 11.123, 16.583], [5.72, 9.705, 14.061], [2.934, 3.89, 15.798], [8.817, 1.107, 15.223], [4.18, 4.516, 15.124], [4.868, 3.436, 14.308], [0.465, 4.327, 18.023], [4.046, 5.928, 14.58], [9.246, 2.556, 14.995], [3.099, 6.649, 17.045], [9.205, 8.424, 16.266]]}, "run_times": ["melt and quench of 2 cells with the learned potential PET-MAD, 64 runs (168 atoms): 2,026 to 5,715 s each on 4 vCPUs (AMD EPYC, Intel Xeon).", "r²SCAN relaxation in VASP, 127 runs (168 atoms): 1,042 to 12,945 s each on 16 vCPUs (AMD EPYC, Intel Xeon).", "HSE06 single point in VASP, 4 runs (168 atoms): 2,112 to 3,821 s each on 16 vCPUs (AMD EPYC)."]}